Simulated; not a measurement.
{"formula": "MnTe", "space_group": "F-43m", "property": "infrared spectrum", "method": {"name": "r²SCAN+rVV10, from the harmonic vibrations at Γ and the Born charges, with those charges from Berry phases, and with the electronic permittivity in PBEsol+U (U = 3.9 eV on Mn)", "program": "dft", "known_error": "In our tests of r²SCAN on 200 measured infrared and Raman lines of 41 crystals, half of the frequencies were within 1.6% and nine in ten within 7%, soft ones worst, but no intensity was compared with a measurement; none of those tests was on a magnet."}, "notes": ["By symmetry, the optical modes are T2, seen in both Raman and infrared spectra.", "The magnetic order has less symmetry than the atoms, and the modes are averaged over its domains, so any splitting that it causes is left out.", "The lines are at their harmonic, transverse frequencies. Stability away from Γ wasn't calculated. Intensities are areas, averaged over directions and for a mole of the formula as it's written. A relative one has the largest as 100. Only the main shares of the kinetic energy are given.", "The values leave out spin–orbit coupling.", "The remaining notes are on the crystal's structure and ground state.", "Without a U, the gap in r²SCAN+rVV10 of a compound with moments on an open d shell can be several times too narrow.", "With spin–orbit coupling a gap in r²SCAN+rVV10 is usually too narrow, so it needn't be nearer the real one than the gap without.", "r²SCAN+rVV10 can choose the wrong magnetic order, or give one to a crystal that really has none."], "caution": "Some of these results are doubtful; see the notes after them.", "values": {"infrared_active_lines": 1, "strongest_line_cm-1": 191, "its_intensity_km_per_mol": 261, "total_intensity_km_per_mol": 261, "highest_polar_longitudinal_frequency_cm-1": 217, "lines": [{"frequency_cm-1": 191, "symmetry": "T2", "relative_intensity": 100, "raman_active": true, "kinetic_energy": "Mn 70%, Te 30%"}]}, "structure": {"cell": {"a": 6.272}, "sites": [["Mn", "4a", 0, 0, 0], ["Te", "4c", 0.25, 0.25, 0.25]], "relaxed_in": "r²SCAN+rVV10", "starting_structure": "a calculated one from the Open Quantum Materials Database"}, "ground_state": {"method": "r²SCAN+rVV10", "program": "dft", "energy_above_hull_meV_per_atom": 29, "magnetic_order": "antiferromagnetic"}, "notes_on_the_results": {"notes": ["Those differ slightly, which adds to the error of any difference between the runs, and can by itself fail a check.", "HSE06 gave no electronic permittivity. The response to a field didn't converge with the k-points of our usual mesh, and no finer one was run. So PBEsol stood in for HSE06, with a U of 3.9 eV on Mn. In our tests PBEsol+U's value was 8 to 34% above HSE06's in seven magnets, and 81% in one with a narrow gap, so it doesn't compare well with another crystal's in HSE06.", "The Born charges, as means over directions and each element's atoms, are 1.85 for Mn and −1.85 for Te. A flat surface's strongest phonon polariton, at which the permittivity is −1, lies at 214 cm⁻¹.", "The remaining notes are on the crystal's structure and ground state.", "The crystal lies 29 meV per atom above another structure of this formula, one from our own calculations in space group P4/nmm.", "Another structure of this formula, a measured one (COD 1537607) in space group P6_3/mmc, lies 17 meV per atom below the crystal.", "In its magnetic order, a distortion strains the crystal by up to 0.4%, which is averaged out in the structure that is given."]}, "run_times": {"this_property": ["r²SCAN+rVV10 finite-difference Γ-point phonons with their ground state (8 atoms, 75 k-points, spin-polarised): 26 s on one H100 GPU.", "r²SCAN+rVV10 single point with Berry-phase polarisation (8 atoms, 5×5×5 k-mesh, spin-polarised): 17 s on 4 vCPUs (Intel Xeon).", "r²SCAN+rVV10 single point with Berry-phase polarisation, 4 runs (8 atoms, 5×5×5 k-mesh, spin-polarised): 15 to 31 s each on 16 vCPUs, summing to 90 s.", "HSE06 single point (8 atoms, 16 k-points, spin-polarised): 19 s on 16 vCPUs (Intel Xeon).", "HSE06 DFPT permittivity and Born charges with their ground state (8 atoms, 16 k-points, spin-polarised): 13 min on 16 vCPUs (Intel Xeon).", "PBEsol+U single point, 2 runs (8 atoms, spin-polarised): 8 s (36 k-points) and 23 s (147 k-points) on 4 vCPUs.", "PBEsol+U single point with band energies, 2 runs (8 atoms, 147 k-points, spin-polarised): 26 s (bands at 3 k-points) and 51 s (bands at 39 k-points) on 4 vCPUs (Intel Xeon).", "PBEsol+U DFPT permittivity and Born charges with their ground state (8 atoms, 16 k-points, spin-polarised): 2.4 min on 4 vCPUs (Intel Xeon).", "PBEsol+U DFPT permittivity and Born charges with their ground state (8 atoms, 75 k-points, further k-points of its own for the field's response, spin-polarised): 28 s on 16 vCPUs (Intel Xeon).", "Together these used 4.4 vCPU-hours and 26 s of an H100."]}}